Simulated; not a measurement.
{"formula": "BaSr2GaO4F", "space_group": "I4/mcm", "property": "point defect", "of": {"defect": "O vacancy"}, "method": {"name": "HSE06 supercell at one k-point, with the atoms held where r²SCAN left them after a search in PBEsol, and corrected for its size", "program": "VASP 6.6.1, with our DFT code for the band gap and the permittivities, and pydefect 0.10.1 for the correction", "known_error": "Seven anion vacancies' levels were 0.5 eV from measured ones on average."}, "notes": ["Charges from +2 to 0 were calculated, in a supercell of 72 atoms whose images lie 9.8 Å apart. There, at one mean-value k-point, away from Γ, VASP relaxed five defect structures with PBEsol, and then, with r²SCAN, the best at each charge that the defect held. A relaxation stops, often at its first step in the second functional, once it is predicted to gain under 4 meV more in the first or 8 meV in the second, and that gain is counted. One that runs out of steps may have up to 50 meV left. The size correction (after Kumagai and Oba) uses a static permittivity of 13.5 to 14.7 by axis.", "The remaining notes are on the crystal's structure and ground state.", "The gap in r²SCAN is typically 20 to 30% too narrow, by our tests."], "caution": "Some of these results are doubtful; see the notes after them.", "structure": {"cell": {"a": 6.904, "c": 11.427}, "sites": [["Ba", "4a", 0, 0, 0.25], ["Sr", "8h", 0.1676, 0.6676, 0], ["Ga", "4b", 0, 0.5, 0.25], ["O", "16l", 0.1432, 0.6432, 0.3577], ["F", "4c", 0, 0, 0]], "relaxed_in": "r²SCAN", "starting_structure": "a calculated one from the Materials Cloud three-dimensional crystals database, as copied in the data set Massive Atomic Diversity"}, "values": {"host_band_gap_eV": 5.73, "stable_charges": [2, 1, 0], "further_charges_may_be_stable": true, "transition_levels": [{"charges": "+2/+1", "above_valence_band_eV": 2.43, "below_conduction_band_eV": 3.3}, {"charges": "+1/0", "above_valence_band_eV": 2.82, "below_conduction_band_eV": 2.91}]}, "ground_state": {"method": "r²SCAN", "program": "our DFT code", "energy_above_hull_meV_per_atom": 0, "magnetic_order": "none"}, "notes_on_the_results": {"notes": ["VASP then ran HSE06 on three of the defect's structures and on the perfect cell, with the atoms held. Those are the states that were stable in r²SCAN or might become so, and the hybrid hasn't tested any other charge. The valence-band top is the perfect cell's highest level, moved by r²SCAN's step from its k-point to the true top, and the gap of 5.7 eV is HSE06's by our DFT code.", "As the Fermi level rises through the gap, the defect's charge goes from +2 to +1, then 0. (+2/+1) lies 2.43 eV above the valence-band top and 3.30 eV below the conduction-band bottom. (+1/0) lies 2.82 eV above the valence-band top and 2.91 eV below the conduction-band bottom. No negative state was found to be stable in the gap.", "Counting from the valence-band top, the study from r²SCAN's energies, in the same gap, has (+2/+1) at 2.29 eV; (+1/0) at 2.79 eV.", "At a charge of +2, its nearest Ga (at first 1.86 Å away) moves about 0.35 Å outwards. At a charge of +1, with one unpaired electron and 57% of the atoms' spin on one Ga and one O, its nearest Ga (at first 1.86 Å away) moves by under 0.05 Å on average. At a charge of 0, its nearest Ga (at first 1.86 Å away) moves about 0.25 Å inwards.", "No run was made at a negative charge, since the search stops where PBEsol shows no level of the defect's own for more electrons, so such a state isn't ruled out.", "HSE06 often makes so wide a gap too narrow, by a few tenths of an eV or, in the widest, by over 2 eV, so levels may lie further from one edge or both than is given, and one just inside the true gap may be missed."]}, "run_times": {"this_property": ["Our DFT code, r²SCAN single point (18 atoms, 32 k-points): 5 s on 4 vCPUs (Intel Xeon 6975P-C).", "Our DFT code, HSE06 single point with band energies (18 atoms, 3×3×3 k-mesh, bands at 1 k-point): 40 s on 16 vCPUs (AMD EPYC).", "Our DFT code, r²SCAN single point with band energies (18 atoms, 75 k-points, bands at 4 k-points): 12 s on 4 vCPUs (AMD EPYC).", "Our DFT code, r²SCAN DFPT Γ-point phonons, permittivity and Born charges with their ground state (18 atoms, 32 k-points, further k-points of its own for the field's response): 28 s on 16 vCPUs (AMD EPYC).", "pydefect, finite-size charge corrections, 8 runs: 2 to 4 s each on 4 vCPUs, summing to 22 s.", "Its runs, timed or not, include those on the perfect crystal, and the semilocal search for the defect's structures."]}}